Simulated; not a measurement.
{"formula": "MgIrIn", "space_group": "Fddd", "property": "Bader charges", "method": {"name": "r²SCAN, with Bader's analysis of the density", "program": "our DFT code", "known_error": "In our tests on over 100 crystals, our DFT code's and VASP's mean charges of an element differed by 0.01 e in the median, and by about 0.3 e at most, in perchlorates, where our DFT code's match a calculation with all the electrons."}, "notes": ["A Bader charge is not an oxidation state: in a salt it's usually smaller, and in an alloy it also counts how the atoms share the space.", "Our own script averages the atoms' charges, and gives any maximum of the density on a bond between two like atoms of a non-metal or metalloid to those atoms.", "Electrons between the atoms, as in an electride, count as an atom's unless the density has a maximum there.", "The values leave out spin–orbit coupling."], "caution": "The crystal's structure or ground state is in some doubt; see the notes after the results.", "structure": {"origin_choice": 2, "cell": {"a": 5.206, "b": 10.06, "c": 17.794}, "sites": [["Mg", "16g", 0.125, 0.125, 0.0279], ["Ir", "16g", 0.125, 0.125, 0.4959], ["In", "16f", 0.125, 0.4733, 0.125]], "relaxed_in": "r²SCAN", "starting_structure": "a calculated one, made by putting other elements into a structure from the Materials Project or the Crystallography Open Database and relaxing it with the learned potential PET-OMat"}, "values": {"mean_charges_e": {"Mg": 1.53, "Ir": -1.93, "In": 0.4}, "mean_basin_volumes_Å3": {"Mg": 7.3, "Ir": 29.8, "In": 21.1}}, "ground_state": {"method": "r²SCAN", "program": "our DFT code", "energy_above_hull_meV_per_atom": 57, "magnetic_order": "none"}, "notes_on_the_results": {"notes": ["The remaining notes are on the crystal's structure and ground state.", "The crystal lies 57 meV per atom above another structure of this formula, one built by analogy with a form of MgRhIn, in space group P4_2/mmc."]}, "run_times": {"this_property": ["Our DFT code, r²SCAN single point with Bader charges (12 atoms, 500 k-points): 21 s on 16 vCPUs (AMD EPYC)."]}}